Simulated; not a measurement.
{"formula": "Ba8AuGe2", "space_group": "C2/m", "property": "electric field gradients and quadrupole couplings", "method": {"name": "r²SCAN", "program": "dft", "known_error": "In our tests on 74 crystals, none a known magnet or with a U, 83 quadrupole couplings lay typically 10% from the measured ones, but small ones can be far off, and in four salts with nearly degenerate d orbitals Fe's Mössbauer splittings were mostly 1.6 to 3 times too large."}, "notes": ["The gradients are for atoms at rest. Vzz is the tensor's principal value of largest size. A coupling is the size of eQVzz/h, for the isotope's tabulated quadrupole moment Q (Stone, IAEA, INDC(NDS)-0833, 2021). A site's number counts its element's sites in the structure's order. The gradients are calculated with harder PAW data than usual, which can change the gradients at elements other than Au by about a tenth.", "Spin–orbit coupling is left out, which can move the gradients at and beside Au. In our tests it moved some heavy elements' by next to nothing, and Bi's in Bi₂Se₃ by over half.", "The gradients are those of the magnetic state, whose order, uneven filling of the orbitals or slight distortion can give a site a gradient or an asymmetry that the structure's symmetry forbids. Where it makes a site's atoms differ, the largest is given. An NQR line leaves out the hyperfine field of that order, which would split it."], "caution": "Some of these results are doubtful; see the notes after them.", "values": {"sites": {"Ba1": {"Vzz_1e21_V_per_m2": 9.13, "asymmetry": 0.99, "isotope": "137Ba", "quadrupole_coupling_size_MHz": 52.1, "highest_NQR_line_MHz": 30.0}, "Ba2": {"Vzz_1e21_V_per_m2": 1.55, "asymmetry": 0.16, "isotope": "137Ba", "quadrupole_coupling_size_MHz": 8.84, "highest_NQR_line_MHz": 4.44}, "Ba3": {"Vzz_1e21_V_per_m2": 4.47, "asymmetry": 0.35, "isotope": "137Ba", "quadrupole_coupling_size_MHz": 25.5, "highest_NQR_line_MHz": 13.0}, "Ba4": {"Vzz_1e21_V_per_m2": -5.08, "asymmetry": 0.47, "isotope": "137Ba", "quadrupole_coupling_size_MHz": 29.0, "highest_NQR_line_MHz": 15.0}, "Ge": {"Vzz_1e21_V_per_m2": 3.08, "asymmetry": 0.49, "isotope": "73Ge", "quadrupole_coupling_size_MHz": 14.6, "highest_NQR_line_MHz": 2.39}}}, "structure": {"cell": {"a": 21.978, "b": 5.475, "c": 7.977, "beta": 102.27}, "sites": [["Ba", "4i", 0.0911, 0, 0.4306], ["Ba", "4i", 0.1671, 0, 0.9659], ["Ba", "4i", 0.2855, 0, 0.672], ["Ba", "4i", 0.4565, 0, 0.1901], ["Au", "2a", 0, 0, 0], ["Ge", "4i", 0.3068, 0, 0.2725]], "relaxed_in": "r²SCAN", "starting_structure": "a calculated one from the Alexandria database"}, "ground_state": {"method": "r²SCAN", "program": "dft", "energy_above_hull_meV_per_atom": 66, "magnetic_order": "ferromagnetic", "kind_of_order_is_decided_in_this_method": false}, "notes_on_the_results": {"notes": ["By Löwdin's projections, Au's d orbitals hold 9.70 electrons, and dxy + dx²−y² − (dxz + dyz)/2 − dz² is +0.01, with z along the axis of Vzz. These counts move charge from anions to cations, so they compare only between sites with like neighbours, and to about 0.03 electron. A positive imbalance makes Vzz more positive, but uneven p orbitals, which aren't counted, often outweigh it.", "At Ba1, Ba2, Ba3, Ba4 and Ge, a coarser mesh of k-points may change the gradient by up to a quarter, or by 0.04 × 10²¹ V/m² where it is small.", "Where the asymmetry is near 1, Vzz's sign and axis say little.", "The remaining notes are on the crystal's structure and ground state.", "The magnetic order is undecided, since a rougher run with opposed spins, which are slight within the atomic spheres, ended near or below parallel spins and wasn't followed up. DFT often gives a metal weak moments that the real one lacks, so this one's may not be real."]}, "run_times": {"this_property": ["r²SCAN single point with electric field gradients, 2 runs (11 atoms, spin-polarised, 800 eV cutoff): 6.6 min (200 k-points) and 16 min (441 k-points) on 16 vCPUs (AMD EPYC).", "r²SCAN single point, 2 runs (11 atoms, 200 k-points, spin-polarised): 3.4 to 3.7 min each on 16 vCPUs (AMD EPYC).", "Together these used 7.8 vCPU-hours."]}}